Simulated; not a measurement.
{"formula": "SrCrSi4O10", "space_group": "P4/ncc", "property": "effective masses", "method": {"name": "r²SCAN+U without spin–orbit coupling or phonons, as the bare bands' conductivity masses, averaged over each edge's carriers at 300 K", "program": "The DFT code and BoltzTraP2 26.3.1"}, "notes": ["A carrier's mass is the harmonic mean over directions.", "The distance to the next band is the least at one k-point, among the states within 0.1 eV of the edge.", "The moments are held in their order, which a real crystal may have lost at 300 K. Another order, even of nearly the same energy, can halve or double a heavy mass.", "Values are capped at 50 mₑ. A heavier mass is only rough, and the interpolation's noise can make it far too light.", "These masses can depend strongly on the U, and with the same U two codes differed by a quarter in one of our tests. Real carriers in such a crystal may hop as small polarons, which are left out.", "The remaining notes are on the crystal's structure and ground state.", "In our tests on oxides, the gap in r²SCAN with a U missed measured ones by 0.5 eV on average, and was about as often too wide as too narrow.", "r²SCAN+U can choose the wrong magnetic order, or give one to a crystal that really has none."], "caution": "Some of these results are doubtful; see the notes after them.", "structure": {"origin_choice": 2, "cell": {"a": 7.469, "c": 15.612}, "sites": [["Sr", "4b", 0.75, 0.25, 0], ["Cr", "4c", 0.25, 0.25, 0.0859], ["Si", "16g", 0.0089, 0.0731, 0.3494], ["O", "8f", 0.5365, 0.4635, 0.25], ["O", "16g", 0.0018, 0.2114, 0.8685], ["O", "16g", 0.0105, 0.1318, 0.0858]], "relaxed_in": "r²SCAN+U (U = 1 eV on Cr)", "starting_structure": "a measured one from the Crystallography Open Database"}, "values": {"electron_mass_mₑ": 0.67, "electron_masses_by_direction_mₑ": {"in the ab plane": 0.68, "along c": 0.64}, "electron_density_of_states_mass_mₑ": 0.66, "effective_density_of_conduction_states_at_300_K_per_cm3": 1.3e+19, "conduction_bottom_at": "Γ", "distance_to_the_next_conduction_band_of_its_spin_eV": 0.34, "hole_mass_mₑ": "over 50", "hole_masses_by_direction_mₑ": {"in the ab plane": "over 50", "along c": "over 50"}, "hole_density_of_states_mass_mₑ": 37, "effective_density_of_valence_states_at_300_K_per_cm3": 5.6e+21, "valence_top_at": "Γ", "distance_to_the_next_valence_band_of_its_spin_eV": 0.0}, "ground_state": {"method": "r²SCAN+U", "program": "dft", "energy_above_hull_meV_per_atom": 3, "magnetic_order": "antiferromagnetic", "kind_of_order_is_decided_in_this_method": false}, "notes_on_the_results": {"notes": ["Holes, whose edge lies at Γ: 72 mₑ in the ab plane and 4500 along c, with a harmonic mean of 110. Their density-of-states mass, with all bands and valleys, is 36.6 mₑ. Two bands of one spin meet at the edge.", "The remaining notes are on the crystal's structure and ground state.", "The lowest calculated mixture of competing phases rests on the fitted energy of Cr, with which that metal's compounds are usually off by 0.1 eV for each of its atoms, and seldom by over 0.3. Alloys and other metal-rich compounds of Cr are left out in r²SCAN+U, and one of them might lower the mixture.", "The magnetic order is undecided, since the lowest states are too close to rank with confidence.", "The gap depends on the order: in r²SCAN+U and on the same k-points, another state, with a net moment of 2.0 μB per formula unit, has a gap that is 0.13 eV narrower."], "on_the_method": {"known_error": "We have no test on magnets or on bands as narrow as its holes', whose masses depend strongly on the functional and the U, and whose real carriers often hop as small polarons."}}, "run_times": {"this_property": ["r²SCAN+U single point with band energies, 7 runs (64 atoms, 75 k-points, spin-polarised): from 78 s (bands at 1 k-point) to 11 min (bands at 320 k-points) on 16 vCPUs (AMD EPYC), summing to 33 min.", "BoltzTraP2, band interpolation and Boltzmann transport (64 atoms, 20 bands, 145 irreducible k-points): 4 s on 4 vCPUs (Intel Xeon).", "Together these used 8.9 vCPU-hours."]}}